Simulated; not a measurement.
{"formula": "Li5AlSi2O8", "space_group": "C2", "property": "relaxed structure and formation energy", "method": {"name": "r²SCAN", "program": "dft", "known_error": "On oxides and halides in our tests, it missed measured formation enthalpies by 0.07 eV per atom and volumes by 1% on average. Its competing phases and elements may have used any of our builds. Put on one zero, their energies agreed within 0.13 meV per atom in nine of ten, but about one magnetic run in fifty ended in another state."}, "notes": ["A learned potential took the relaxation's first steps, and DFT finished it. No distortion of lower symmetry was looked for, except any that an order of spins or orbitals brings, so the crystal may be unstable against one.", "The hull is built from a list of measured and predicted phases of these elements, in the same method. Most of those were relaxed by a learned potential and then loosely by DFT, which in a few left the potential's cell as it was.", "A label such as Li1 counts that element's sites, in the structure's order.", "The formation energy is relative to bcc Li, fcc Al, diamond Si and O₂ molecules.", "Our list of phases has no other structure of this formula, so none was compared.", "The relaxed crystal is itself among the listed phases, one from the Materials Project.", "The gap in r²SCAN is typically 20 to 30% too narrow, by our tests."], "values": {"formation_energy_eV_per_atom": -2.782, "energy_above_hull_meV_per_atom": 17, "cohesive_energy_eV_per_atom": 5.5, "band_gap_eV": 5.49, "gap_is_direct": false, "least_direct_gap_eV": 5.53, "density_g_per_cm3": 2.52, "volume_Å3_per_atom": 10.13, "magnetic_order": "none", "dimensions_of_bonding": 3, "is_polar": true, "nearest_neighbours_Å": {"Si–O": 1.6, "Al–O": 1.75, "Li–O": 1.84}, "neighbours": {"Li1": "4 O (2 at 1.94 and 2 at 2.01 Å) [LiO₄ tetrahedron, angles 98 to 120°]", "Li2 and Li3": "4 O at 1.84 to 2.06 Å [LiO₄, with angles of 83 to 116°]", "Li4": "4 O (3 at 1.88 to 2.06 and 1 at 2.32 Å) [LiO₄, with angles of 75 to 130°; 1 more O at 2.81 Å]", "Al": "4 O (2 at 1.75 and 2 at 1.77 Å) [AlO₄ tetrahedron, angles 100 to 114°]", "Si": "4 O (2 at 1.60, 1 at 1.67 and 1 at 1.68 Å) [SiO₄ tetrahedron, angles 105 to 115°]", "O1 and O4": "1 Si at 1.60 Å and 3 Li at 1.84 to 1.95 Å", "O2": "1 Si at 1.68 Å, 1 Al at 1.75 Å (Si–O–Al 131°) and 2 Li at 2.01 and 2.32 Å", "O3": "1 Si at 1.67 Å, 1 Al at 1.77 Å (Si–O–Al 126°) and 2 Li at 2.06 Å"}, "shortest_distances_of_other_pairs_Å": {"Li–Li": 2.57, "Li–Si": 2.65, "Li–Al": 2.68, "Al–Si": 3.07, "Si–Si": 3.98}, "lowest_mixture_of_other_formulas": [{"formula": "Li3AlSiO5", "space_group": "Pna2_1", "share_of_atoms": 0.625, "formation_energy_eV_per_atom": -2.837, "structure_is_from": "the Materials Project"}, {"formula": "Li2SiO3", "space_group": "Cmc2_1", "share_of_atoms": 0.375, "formation_energy_eV_per_atom": -2.734, "structure_is_from": "the Materials Project"}], "energy_above_that_mixture_meV_per_atom": 17}, "structure": {"cell": {"a": 7.199, "b": 7.23, "c": 6.228, "beta": 90.14}, "sites": [["Li", "2a", 0, 0, 0], ["Li", "2a", 0, 0.3551, 0], ["Li", "2b", 0, 0.3668, 0.5], ["Li", "4c", 0.1917, 0.6501, 0.761], ["Al", "2b", 0, 0.9964, 0.5], ["Si", "4c", 0.1757, 0.6673, 0.2468], ["O", "4c", 0.0273, 0.5021, 0.2517], ["O", "4c", 0.0492, 0.8607, 0.2744], ["O", "4c", 0.1862, 0.153, 0.5376], ["O", "4c", 0.2003, 0.1762, 0.9657]], "relaxed_in": "r²SCAN", "before_relaxation": {"source": "a calculated one from the Materials Project", "space_group": "C2", "cell": {"a": 7.275, "b": 7.333, "c": 6.341, "beta": 90.15}, "sites": [["Li", "2a", 0, 0, 0], ["Li", "2a", 0, 0.3584, 0], ["Li", "2b", 0, 0.3674, 0.5], ["Li", "4c", 0.1896, 0.6636, 0.7604], ["Al", "2b", 0, 0.9971, 0.5], ["Si", "4c", 0.1759, 0.6685, 0.2482], ["O", "4c", 0.0276, 0.5036, 0.2525], ["O", "4c", 0.0471, 0.86, 0.2769], ["O", "4c", 0.1854, 0.1537, 0.5381], ["O", "4c", 0.2014, 0.1799, 0.9637]]}}, "notes_on_the_results": {"notes": ["Through its 4 O, each Li shares edges with 0 to 1 Li, 0 to 1 Al and 0 to 1 Si, and corners with 4 to 6 Li (Li–O–Li 97 to 113°), 0 to 2 Al and 2 to 4 Si. Through its 4 O, Al shares an edge with 1 Li, and corners with 6 Li and 4 Si. Through its 4 O, Si shares an edge with 1 Li, and corners with 8 Li and 2 Al.", "No moments survive from a start with parallel spins.", "The band gap is indirect, from the zone-boundary point k = (0, 1, 0.5) to Γ. The least direct gap lies at Γ. Here k is in the reciprocal axes of the conventional cell."]}, "run_times": {"relaxation_and_ground_state": ["The learned potential PET-MAD, first guess at the structure, which DFT may not use (16 atoms): 12 s on 4 vCPUs (Intel Xeon).", "r²SCAN single point (16 atoms, 64 k-points, spin-polarised): 19 s on 4 vCPUs (Intel Xeon).", "r²SCAN single point (16 atoms, 240 k-points): 16 s on 16 vCPUs (Intel Xeon).", "r²SCAN relaxation (16 atoms, 64 k-points, 6 steps): 5 s on 16 vCPUs (AMD EPYC).", "r²SCAN single point with band energies (16 atoms, 64 k-points, bands at 113 k-points): 5 s on 16 vCPUs (AMD EPYC).", "r²SCAN single point with band energies, 2 runs (16 atoms, 64 k-points): 13 s (bands at 10 k-points) and 17 s (bands at 30 k-points) on 4 vCPUs (Intel Xeon).", "Together these used 11 vCPU-minutes."]}}